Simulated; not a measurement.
{"formula": "Sc6MgNi5", "space_group": "Cmmm", "property": "orbital make-up of the electronic states", "method": {"name": "r²SCAN, with Löwdin's projections of the states", "program": "our DFT code", "known_error": "In our tests on 61 crystals, our DFT code and VASP agreed within 0.05 eV on a centre and 1 point on a share nine times in ten, but another choice of orbitals often changes a share by 10 to 60% of itself, and typically moves a centre by 0.1 eV, or by 0.3 for an early metal's d and 0.7 for a metal's p."}, "notes": ["Our DFT code projects the states on free atoms' orbitals, made orthogonal by Löwdin's method, and our own script averages over energy, so counts and shares are approximate.", "A shell's centre is the mean energy of the middle 80% of its filled states, over all its element's atoms, and its marks are the means around their 10% and 90% points. Its count includes its share of the bonds, so a formally empty shell has one too.", "Energies are from the Fermi level, and states are counted down to −12 eV, or −17 for Sc 3d. A shell may have gaps between its marks, so its centre is a mean and needn't be a level. Weight in a distant band can pull a mark far out, and the centre too.", "Densities of states are of both spins, and are converged to about 5%, except beside narrow peaks and in dips. Those at the Fermi level are averaged over about 0.1 eV, so beside a steep edge they take in its tail.", "The rest of the states lies in shells that aren't named, such as most elements' outer s, or in no orbital, as between the atoms. Most metals' empty p shells aren't projected on, so their neighbours' counts and shares take in part of that weight.", "The d shell of Sc is wide enough to take in part of the neighbours' states, so its weight in the filled states and at the Fermi level can be too high."], "values": {"filled_shells": {"Sc 3d": {"electrons_per_atom": 2.0, "centre_eV": -1.99, "lower_mark_eV": -3.6, "upper_mark_eV": -0.4}, "Ni 3d": {"electrons_per_atom": 8.9, "centre_eV": -2.06, "lower_mark_eV": -2.8, "upper_mark_eV": -1.3}}, "states_at_the_fermi_level_per_eV_per_atom": 0.66, "mean_states_per_eV_per_atom_in_ranges_from_the_fermi_level": {"−1.5 to 0 eV": 0.65, "−0.3 to 0 eV": 0.6, "0 to 0.3 eV": 0.72, "0 to 1.5 eV": 0.94}, "shares_at_the_fermi_level_percent": {"Sc 3d": 43, "Ni 3d": 29, "the rest": 28}, "states_at_the_fermi_level_per_eV_per_atom_of_its_element": {"Sc 3d": 0.56, "Ni 3d": 0.46}}, "structure": {"cell": {"a": 4.52, "b": 13.543, "c": 6.485}, "sites": [["Sc", "4k", 0, 0, 0.268], ["Sc", "8n", 0, 0.3265, 0.2575], ["Mg", "2b", 0.5, 0, 0], ["Ni", "2c", 0.5, 0, 0.5], ["Ni", "4i", 0, 0.1615, 0], ["Ni", "4j", 0, 0.1671, 0.5]], "relaxed_in": "r²SCAN", "starting_structure": "a calculated one from the Alexandria database"}, "ground_state": {"method": "r²SCAN", "program": "our DFT code", "energy_above_hull_meV_per_atom": 53, "magnetic_order": "none"}, "notes_on_the_results": {"notes": ["Within 1.5 eV of the Fermi level the density of states, per eV and atom and averaged over about 0.1 eV, is highest (1.73) at +1.05 eV. It stays above half of that from +0.68 to +1.28 eV. Within 1.5 eV of the Fermi level it is lowest (0.41) at +1.35 eV."]}, "run_times": {"this_property": ["Our DFT code, r²SCAN single point with density of states (12 atoms, 384 k-points, 2,250-point k-mesh for the density of states): 51 s on 16 vCPUs (AMD EPYC)."]}}